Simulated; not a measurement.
{"formula": "C6H15BaO13P3", "space_group": "P-1", "property": "relaxed structure and formation energy", "method": {"name": "r²SCAN+rVV10", "program": "dft", "known_error": "On molecular and organic crystals with hydrogen in our tests, none with a Hubbard U, it put 14 formation energies 0.1 eV per atom below their measured enthalpies, and made volumes 5% too small, on average. Its competing phases and elements may have used any of our builds. Put on one zero, their energies agreed within 0.13 meV per atom in nine of ten, but about one magnetic run in fifty ended in another state."}, "notes": ["The hull is built from a list of measured and predicted phases of these elements, in the same method. Most of those were relaxed by a learned potential and then loosely by DFT, which in a few left the potential's cell as it was.", "The formation energy leaves out zero-point energy, which matters with so much hydrogen.", "An organic compound can lie far above the hull and still keep, since its bonds change only over high barriers.", "The groups are judged by their atoms' distances, and leave out bonds to metals.", "A label such as H1 counts that element's sites, in the structure's order.", "The formation energy is relative to bcc Ba, H₂ molecules, graphite, black P (measured enthalpies usually start from red P or else from white P, which lies higher) and O₂ molecules.", "Our list of phases has no other structure of this formula, so none was compared.", "The gap in r²SCAN+rVV10 is typically 20 to 30% too narrow, by our tests."], "values": {"formation_energy_eV_per_atom": -1.227, "energy_above_hull_meV_per_atom": 96, "cohesive_energy_eV_per_atom": 4.68, "band_gap_eV": 4.02, "gap_is_direct": true, "least_direct_gap_eV": 4.02, "density_g_per_cm3": 2.31, "volume_Å3_per_atom": 9.95, "magnetic_order": "none", "covalent_groups_of_non_metals_per_formula_unit": {"H2O": 4, "C6H7O9P3": 1}, "dimensions_of_bonding": 1, "is_polar": false, "nearest_neighbours_Å": {"H–O": 0.97, "H–C": 1.08, "C–C": 1.39, "P–O": 1.48, "Ba–O": 2.63}, "neighbours": {"Ba": "8 O at 2.63 to 2.92 Å [1 more O at 3.69 Å]", "H1, H2, H7, H9, H10, H11, H12 and H14": "1 O at 0.97 to 0.98 Å, facing 1 O at 1.78 to 1.98 Å (O–H···O 148 to 177°)", "H3, H6, H8 and H15": "1 O at 1.00 to 1.02 Å, facing 1 O at 1.52 to 1.61 Å (O–H···O 174 to 177°)", "H4, H5 and H13": "1 C at 1.08 to 1.09 Å", "C1, C4 and C5": "2 C at 1.39 to 1.40 Å (120° apart) and 1 P at 1.79 to 1.80 Å", "C2, C3 and C6": "1 H at 1.08 to 1.09 Å and 2 C at 1.39 to 1.40 Å (C–C–C 120 to 121°)", "P1, P2 and P3": "3 O at 1.48 to 1.60 Å and 1 C at 1.79 to 1.80 Å", "O1, O6, O7 and O13": "2 H at 0.97 to 0.98 Å (105 to 107° apart) and 1 Ba at 2.69 to 2.83 Å", "O2, O3 and O10": "1 P at 1.48 to 1.51 Å and 1 Ba at 2.63 to 2.92 Å", "O4, O8 and O11": "1 H at 1.00 to 1.02 Å and 1 P at 1.56 to 1.57 Å", "O5": "1 H at 1.00 Å, 1 P at 1.60 Å and 1 Ba at 2.88 Å", "O9 and O12": "1 P at 1.52 Å"}, "lowest_mixture_of_other_formulas": [{"formula": "Ba(H2PO4)2", "space_group": "Pccn", "share_of_atoms": 0.395, "formation_energy_eV_per_atom": -2.128, "structure_is_from": "the Materials Project"}, {"formula": "(H3PO4)2·H2O", "space_group": "P2_1/c", "share_of_atoms": 0.25, "formation_energy_eV_per_atom": -1.559, "structure_is_from": "the Materials Project"}, {"formula": "CH4", "space_group": "I-43m", "share_of_atoms": 0.197, "formation_energy_eV_per_atom": -0.258, "structure_is_from": "the Materials Project"}, {"formula": "C", "share_of_atoms": 0.118}, {"formula": "H2O", "space_group": "R-3", "share_of_atoms": 0.04, "formation_energy_eV_per_atom": -1.067, "structure_is_from": "the Materials Project"}], "energy_above_that_mixture_meV_per_atom": 96}, "measured": ["Measured at an unlisted temperature: a = 7.268 Å, b = 11.201 Å, c = 11.257 Å, α = 65.73°, β = 73.53° and γ = 72.67° (Athanasopoulos et al., CrystEngComm, 2018; COD 7231521). The relaxed volume is 3.5% smaller. In the measured cell, the relaxed fractional coordinates put the farthest atom 0.64 Å from its measured place.", "Measured: volume 10.31 Å³/atom (293 K, diffraction)."], "structure": {"cell": {"a": 7.172, "b": 11.08, "c": 11.073, "alpha": 65.74, "beta": 74.04, "gamma": 73.32}, "sites": [["Ba", "2i", 0.147, 0.3574, 0.2654], ["H", "2i", 0.113, 0.8365, 0.463], ["H", "2i", 0.0923, 0.0685, 0.5227], ["H", "2i", 0.1261, 0.6642, 0.2165], ["H", "2i", 0.1543, 0.0226, 0.2162], ["H", "2i", 0.1674, 0.1928, 0.7897], ["H", "2i", 0.1855, 0.8527, 0.7334], ["H", "2i", 0.2108, 0.4513, 0.5163], ["H", "2i", 0.3078, 0.3529, 0.9181], ["H", "2i", 0.3013, 0.6228, 0.5379], ["H", "2i", 0.2506, 0.2975, 0.5422], ["H", "2i", 0.337, 0.4876, 0.662], ["H", "2i", 0.3507, 0.6284, 0.8425], ["H", "2i", 0.4461, 0.7813, 0.9723], ["H", "2i", 0.4862, 0.5028, 0.8141], ["H", "2i", 0.4853, 0.8434, 0.3911], ["C", "2i", 0.1465, 0.1216, 0.0042], ["C", "2i", 0.1962, 0.0116, 0.1188], ["C", "2i", 0.2047, 0.1074, 0.8789], ["C", "2i", 0.3019, 0.888, 0.1083], ["C", "2i", 0.3142, 0.9855, 0.8671], ["C", "2i", 0.3615, 0.8761, 0.9821], ["P", "2i", 0.0262, 0.2854, 0.012], ["P", "2i", 0.346, 0.7388, 0.2546], ["P", "2i", 0.4064, 0.9686, 0.7059], ["O", "2i", 0.0075, 0.1491, 0.4731], ["O", "2i", 0.0781, 0.6327, 0.1062], ["O", "2i", 0.0933, 0.7273, 0.8488], ["O", "2i", 0.1577, 0.6752, 0.2944], ["O", "2i", 0.2021, 0.3538, 0.9991], ["O", "2i", 0.2301, 0.3863, 0.4734], ["O", "2i", 0.2371, 0.5518, 0.609], ["O", "2i", 0.2405, 0.9335, 0.6656], ["O", "2i", 0.3462, 0.774, 0.3731], ["O", "2i", 0.4019, 0.1283, 0.2895], ["O", "2i", 0.4129, 0.1142, 0.5996], ["O", "2i", 0.4687, 0.3552, 0.785], ["O", "2i", 0.4884, 0.583, 0.8288]], "relaxed_in": "r²SCAN+rVV10", "before_relaxation": {"source": "a measured one from the Crystallography Open Database", "space_group": "P-1", "cell": {"a": 7.268, "b": 11.201, "c": 11.257, "alpha": 65.73, "beta": 73.53, "gamma": 72.67}, "sites": [["Ba", "2i", 0.1397, 0.3588, 0.2586], ["H", "2i", 0.0807, 0.8185, 0.4729], ["H", "2i", 0.1091, 0.0982, 0.5116], ["H", "2i", 0.1444, 0.6748, 0.2241], ["H", "2i", 0.1563, 0.0241, 0.1971], ["H", "2i", 0.1741, 0.1785, 0.8029], ["H", "2i", 0.2047, 0.8679, 0.7306], ["H", "2i", 0.2119, 0.4669, 0.4543], ["H", "2i", 0.2623, 0.3703, 0.9194], ["H", "2i", 0.296, 0.6207, 0.5623], ["H", "2i", 0.2997, 0.3102, 0.5093], ["H", "2i", 0.3136, 0.4981, 0.6721], ["H", "2i", 0.4031, 0.6424, 0.8356], ["H", "2i", 0.4364, 0.7958, 0.9756], ["H", "2i", 0.4858, 0.5089, 0.839], ["H", "2i", 0.4961, 0.8655, 0.3816], ["C", "2i", 0.1468, 0.1227, 0.0014], ["C", "2i", 0.1953, 0.0141, 0.1151], ["C", "2i", 0.2074, 0.107, 0.8784], ["C", "2i", 0.3018, 0.8908, 0.1061], ["C", "2i", 0.3177, 0.985, 0.8677], ["C", "2i", 0.3637, 0.8773, 0.9821], ["P", "2i", 0.026, 0.286, 0.0092], ["P", "2i", 0.3485, 0.7439, 0.251], ["P", "2i", 0.4091, 0.9644, 0.7103], ["O", "2i", 0.0124, 0.1517, 0.4701], ["O", "2i", 0.0791, 0.6332, 0.1056], ["O", "2i", 0.0915, 0.7264, 0.8536], ["O", "2i", 0.1654, 0.6784, 0.2903], ["O", "2i", 0.1989, 0.3535, 0.9952], ["O", "2i", 0.2204, 0.3826, 0.4688], ["O", "2i", 0.2403, 0.5527, 0.6134], ["O", "2i", 0.2413, 0.9341, 0.6718], ["O", "2i", 0.3414, 0.7815, 0.3666], ["O", "2i", 0.4077, 0.1379, 0.2829], ["O", "2i", 0.4242, 0.1055, 0.6043], ["O", "2i", 0.4661, 0.3479, 0.7863], ["O", "2i", 0.4977, 0.5727, 0.8609]]}}, "notes_on_the_results": {"notes": ["DFT reaches this structure both by itself and after a learned potential has taken the relaxation's first steps. No distortion of lower symmetry was looked for, except any that an order of spins or orbitals brings, so the crystal may be unstable against one.", "Through its 8 O, Ba shares an edge with 1 P, and corners with 2 P. Through its 1 C and 3 O, P1 shares an edge with 1 Ba, and a corner with 1 Ba. Through its 1 C and 3 O, P2 shares no corner. Through its 1 C and 3 O, P3 shares a corner with 1 Ba.", "The strongest bonds, judged by their lengths, form chains, and the shortest contact between those is H–O at 1.54 Å. Between atoms other than H it is O–O at 2.55 Å.", "No moments survive from a start with parallel spins.", "The band gap is direct, at the zone-boundary point k = (0, 0.5, 0.5). The valence bands are as high at the zone-boundary point k = (0, 0, 0.5), to within 0.01 eV. Here k is in the reciprocal axes of the conventional cell."]}, "run_times": {"relaxation_and_ground_state": ["The learned potential PET-MAD, first guess at the structure, which DFT may not use (76 atoms): 82 s on 4 vCPUs (AMD EPYC).", "r²SCAN+rVV10 single point, 2 runs (76 atoms, 12 k-points, spin-polarised): 20 to 21 s each on 16 vCPUs (AMD EPYC).", "r²SCAN+rVV10 relaxation, 4 runs (76 atoms): from 25 s (60 k-points, 2 steps) to 45 s (12 k-points, 11 steps) on 16 vCPUs (AMD EPYC), summing to 2.3 min.", "r²SCAN+rVV10 single point with band energies, 2 runs (76 atoms, 12 k-points): 22 s (bands at 29 k-points) and 49 s (bands at 83 k-points) on 16 vCPUs (AMD EPYC).", "Together these used 73 vCPU-minutes."]}}